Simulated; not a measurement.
{"formula": "LaAm2N3", "space_group": "C2/m", "property": "band gap", "method": {"name": "HSE06, without phonons or spin–orbit coupling", "program": "dft"}, "notes": ["HSE06 exaggerates a metal's splitting of the spins, and can make a half-metal of one that really has no such gap, or no moments.", "The calculation keeps the crystal's symmetry, so it could miss a gap that needs orbitals or charges to order, or atoms to pair.", "The remaining notes are on the crystal's structure and ground state.", "Nearly all the compounds of Am from which the hull is built are copies of like elements' compounds, so a missing competing phase is likelier than usual.", "A partly filled 5f shell has several states in r²SCAN, and a calculation can end in one that is up to 0.1 eV per atom above the lowest, with another gap and another ranking of the magnetic orders. In our tests, r²SCAN's volumes for metals with moments on americium ran from 4 to 15% too large. In our tests against measurement, r²SCAN bound trivalent americium too weakly, by about 0.8 eV for each Am atom, and tetravalent by 0.4. So it can make americium divalent where it really isn't.", "The ground state's moments on americium are the spins alone, without the orbital moments that spin–orbit coupling brings. In trivalent americium, the usual kind, the orbital moment cancels the spin, so americium may really have no moment.", "DFT can miss strong correlation in the 5f bands of americium, so the real states at the Fermi level may be quite different.", "r²SCAN can give a metal moments that are too large, or that the real one lacks, and can choose the wrong order."], "caution": "Some of these results are doubtful; see the notes after them.", "structure": {"cell": {"a": 6.232, "b": 10.808, "c": 6.234, "beta": 109.4}, "sites": [["La", "4g", 0, 0.3329, 0], ["Am", "2a", 0, 0, 0], ["Am", "2d", 0, 0.5, 0.5], ["Am", "4h", 0, 0.1641, 0.5], ["N", "4i", 0.2331, 0, 0.7412], ["N", "8j", 0.248, 0.1591, 0.2647]], "relaxed_in": "r²SCAN", "starting_structure": "a guess, made by putting other elements into another crystal's structure, with its cell estimated from like compounds, by learned potentials and a fit to DFT's volumes"}, "values": {"band_gap_eV": 0.0, "gap_of_one_spin_eV": 1.46}, "ground_state": {"method": "r²SCAN", "program": "dft", "energy_above_hull_meV_per_atom": 27, "band_gap_eV": 0.0, "band_gap_with_spin_orbit_eV": 0.0, "magnetic_order": "ferromagnetic"}, "notes_on_the_results": {"notes": ["The bands touch, cross or nearly do, so any gap is under 0.05 eV.", "The band edges aren't followed once the gap has closed, so how far the bands overlap or have crossed is unknown.", "It is a half-metal in HSE06: the minority spin has a gap of 1.46 eV, with the Fermi level about 1.2 eV above the gap's lower edge.", "In r²SCAN it isn't a half-metal.", "The remaining notes are on the crystal's structure and ground state.", "Spin–orbit coupling takes the ground state's density of states at the Fermi level from 0.51 to 0.80 per eV per atom. So large a change may come from a sharp peak, and is then unreliable."], "on_the_method": {"known_error": "In our tests HSE06 and r²SCAN disagreed on which magnets are half-metals, as on Co₂MnSi and Co₂FeSi, and we have no test of one spin's gap against measurement."}}, "run_times": {"this_property": ["HSE06 single point with band energies, 2 runs (12 atoms, 100 k-points, bands at 12 k-points, spin-polarised): 28 to 29 min each on 16 vCPUs (Intel Xeon).", "PBEsol+U single point, 3 runs (12 atoms, 18 k-points, spin-polarised): 19 to 79 s each on 4 vCPUs (Intel Xeon), summing to 2.0 min.", "PBEsol+U search for the lowest filling of the orbitals (12 atoms, 18 k-points, spin-polarised, light settings): 3.1 min on 4 vCPUs (Intel Xeon).", "HSE06 single point with band energies, with its SCF unconverged, 4 runs (12 atoms, 100 k-points, bands at 12 k-points, spin-polarised): 3.4 to 6.5 min each on 16 vCPUs (Intel Xeon), summing to 20 min.", "Together these used 21 vCPU-hours."]}}